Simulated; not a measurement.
{"formula": "Ba2PdZn3Sn4", "space_group": "P-4m2", "property": "plasma frequency and Fermi velocity", "method": {"name": "r²SCAN", "program": "The DFT code and BoltzTraP2 26.3.1", "known_error": "In our tests on 28 metals, its plasma frequencies missed the measured ones by 13% in the median and were mostly too high, most of all in the magnets Fe and FeSn, at 1.7 and 2.6 times the measured."}, "notes": ["BoltzTraP2 interpolated the bands from 3570 irreducible k-points. The sums over the Fermi surface are at 300 K, without spin–orbit coupling. The plasma frequency is Drude's, unscreened. All electrons are taken to have one mean free path λ, which isn't calculated. Correlations that make electrons heavier are left out."], "structure": {"cell": {"a": 4.755, "c": 11.207}, "sites": [["Ba", "2g", 0, 0.5, 0.2427], ["Pd", "1a", 0, 0, 0], ["Zn", "1b", 0.5, 0.5, 0], ["Zn", "2g", 0, 0.5, 0.6371], ["Sn", "1c", 0.5, 0.5, 0.5], ["Sn", "1d", 0, 0, 0.5], ["Sn", "2g", 0, 0.5, 0.8799]], "relaxed_in": "r²SCAN", "starting_structure": "a calculated one from the Alexandria database"}, "values": {"plasma_frequency_eV": 4.48, "rms_fermi_velocity_1e5_m_per_s": 7.16, "resistivity_times_mean_free_path_1e-16_ohm_m2": 19.3, "lowest_plasma_frequency_eV": 2.84, "highest_plasma_frequency_eV": 5.11, "resistivity_times_mean_free_path_along_best_axis_1e-16_ohm_m2": 14.9, "resistivity_times_mean_free_path_along_worst_axis_1e-16_ohm_m2": 47.4}, "ground_state": {"method": "r²SCAN", "program": "dft", "energy_above_hull_meV_per_atom": 51, "magnetic_order": "none"}, "notes_on_the_results": {"notes": ["The plasma frequency is 5.11 eV in the ab plane and 2.84 along c, with a root mean square of 4.48. On their own k-mesh, these sums have 0.38 states per eV and atom at the Fermi level.", "The resistivity times λ is 14.9 × 10⁻¹⁶ Ω m² in the ab plane and 47.4 along c, with a harmonic mean of 19.3."]}, "run_times": {"this_property": ["r²SCAN single point with band energies (10 atoms, 192 k-points, bands at 40 k-points): 27 s on 4 vCPUs (AMD EPYC).", "r²SCAN single point with band energies, 11 runs (10 atoms, 192 k-points): from 13 s (bands at 216 k-points) to 89 s (bands at 1,785 k-points) on 16 vCPUs (AMD EPYC), summing to 7.9 min.", "BoltzTraP2, band interpolation and Boltzmann transport, 5 runs (10 atoms): from 4 s (5 bands, 40 irreducible k-points) to 15 s (6 bands, 1,350 irreducible k-points) on 4 vCPUs (AMD EPYC), summing to 37 s.", "BoltzTraP2, band interpolation and Boltzmann transport (10 atoms, 6 bands, 3,570 irreducible k-points): 67 s on 32 vCPUs (AMD EPYC).", "Together these used 2.8 vCPU-hours."]}}